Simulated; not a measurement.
{"formula": "AgCuO2", "space_group": "C2/m", "property": "Bader charges", "method": {"name": "r²SCAN, with Bader's analysis of the density", "program": "our DFT code", "known_error": "In our tests on over 100 crystals, our DFT code's and VASP's mean charges of an element differed by 0.01 e in the median, and by about 0.3 e at most, in perchlorates, where our DFT code's match a calculation with all the electrons."}, "notes": ["A Bader charge is not an oxidation state: in a salt it's usually smaller, and in an alloy it also counts how the atoms share the space.", "Our own script averages the atoms' charges, and gives any maximum of the density on a bond between two like atoms of a non-metal or metalloid to those atoms.", "Electrons between the atoms, as in an electride, count as an atom's unless the density has a maximum there.", "The remaining notes are on the crystal's structure and ground state.", "A real form can lie above another if it is made at high pressure or temperature. DFT can also misrank two forms, as r²SCAN puts rutile above anatase, and hcp Co above bcc.", "r²SCAN binds monovalent Cu in oxides too weakly against divalent Cu and the metal, by about 0.1 eV for each Cu atom in our test against measurement. So it makes Cu₂O unstable against CuO and Cu, though the real one is stable."], "caution": "The crystal's structure or ground state is in some doubt; see the notes after the results.", "values": {"mean_charges_e": {"Ag": 0.7, "Cu": 1.25, "O": -0.97}, "mean_basin_volumes_Å3": {"Ag": 16.1, "Cu": 9.5, "O": 11.2}}, "structure": {"cell": {"a": 6.18, "b": 2.781, "c": 5.909, "beta": 108.84}, "sites": [["Ag", "2a", 0, 0, 0], ["Cu", "2d", 0, 0.5, 0.5], ["O", "4i", 0.1324, 0, 0.7047]], "relaxed_in": "r²SCAN", "starting_structure": "a measured one from the Crystallography Open Database"}, "ground_state": {"method": "r²SCAN", "program": "our DFT code", "energy_above_hull_meV_per_atom": 28, "magnetic_order": "none"}, "notes_on_the_results": {"notes": ["The remaining notes are on the crystal's structure and ground state.", "The crystal lies 28 meV per atom above another structure of this formula, in space group P6_3/mmc.", "The ground state's bands, in r²SCAN, touch or overlap only slightly, and that functional can close a real gap."]}, "run_times": {"this_property": ["Our DFT code, r²SCAN single point with Bader charges (4 atoms, 4,608 k-points): 24 s on 16 vCPUs (AMD EPYC)."]}}